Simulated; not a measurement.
{"formula": "CsKGa2Br8", "space_group": "R-3", "property": "relaxed structure and formation energy", "method": {"name": "r²SCAN+rVV10", "program": "dft"}, "notes": ["A learned potential took the relaxation's first steps, and DFT finished it. No distortion of lower symmetry was looked for, except any that an order of spins or orbitals brings, so the crystal may be unstable against one.", "The hull is built from a list of measured and predicted phases of these elements, in the same method. Most of those were relaxed by a learned potential and then loosely by DFT, which in a few left the potential's cell as it was.", "A label such as Br1 counts that element's sites, in the structure's order.", "The formation energy is relative to bcc Cs, bcc K, α-Ga and solid Br₂.", "Our list of phases has no other structure of this formula, so none was compared.", "The gap of a halide in r²SCAN+rVV10 is typically 25 to 35% too narrow, by our tests."], "structure": {"cell": {"a": 6.998, "c": 29.658}, "sites": [["Cs", "3a", 0, 0, 0], ["K", "3b", 0, 0, 0.5], ["Ga", "6c", 0, 0, 0.2562], ["Br", "6c", 0, 0, 0.3349], ["Br", "18f", -0.0048, 0.3809, 0.4368]], "relaxed_in": "r²SCAN+rVV10", "before_relaxation": {"source": "a calculated one from the Alexandria database", "space_group": "R-3", "cell": {"a": 7.254, "c": 31.438}, "sites": [["Cs", "3a", 0, 0, 0], ["K", "3b", 0, 0, 0.5], ["Ga", "6c", 0, 0, 0.2545], ["Br", "6c", 0, 0, 0.3297], ["Br", "18f", 0.0021, 0.3857, 0.4363]]}}, "values": {"formation_energy_eV_per_atom": -1.377, "energy_above_hull_meV_per_atom": 6, "cohesive_energy_eV_per_atom": 3.01, "band_gap_eV": 4.19, "gap_is_direct": true, "least_direct_gap_eV": 4.19, "density_g_per_cm3": 3.77, "volume_Å3_per_atom": 34.94, "magnetic_order": "none", "dimensions_of_bonding": 3, "is_polar": false, "nearest_neighbours_Å": {"Ga–Br": 2.33, "K–Br": 3.27, "Cs–Br": 3.75}, "neighbours": {"Cs": "12 Br (6 at 3.75 and 6 at 4.04 Å) [CsBr₁₂ cuboctahedron]", "K": "6 Br at 3.27 Å [KBr₆ octahedron]", "Ga": "4 Br (1 at 2.33 and 3 at 2.34 Å) [GaBr₄ tetrahedron]", "Br1": "1 Ga at 2.33 Å and 3 Cs at 4.04 Å", "Br2": "1 Ga at 2.34 Å, 1 K at 3.27 Å and 1 Cs at 3.75 Å"}, "lowest_mixture_of_other_formulas": [{"formula": "CsGaBr4", "space_group": "P2_1/c", "share_of_atoms": 0.5, "formation_energy_eV_per_atom": -1.416, "structure_is_by_analogy": true}, {"formula": "KGaBr4", "space_group": "R3c", "share_of_atoms": 0.5, "formation_energy_eV_per_atom": -1.351, "structure_is_from": "the Materials Project"}], "energy_above_that_mixture_meV_per_atom": 6}, "notes_on_the_results": {"notes": ["No moments survive from a start with parallel spins.", "The band gap is direct, at Γ."], "on_the_method": {"known_error": "On compounds with a large volume per atom in our tests, it missed measured formation enthalpies by 0.06 eV per atom and volumes by 1.7% on average. Its competing phases and elements may have used any of our builds. Put on one zero, their energies agreed within 0.13 meV per atom in nine of ten, but about one magnetic run in fifty ended in another state."}}, "run_times": {"relaxation_and_ground_state": ["The learned potential PET-MAD, first guess at the structure, which DFT may not use (12 atoms): 11 s on 4 vCPUs (Intel Xeon).", "r²SCAN+rVV10 single point, 2 runs (12 atoms): 10 s (81 k-points) and 11 s (25 k-points, spin-polarised) on 4 vCPUs (AMD EPYC).", "r²SCAN+rVV10 relaxation (12 atoms, 25 k-points, 7 steps): 10 s on 16 vCPUs (AMD EPYC).", "r²SCAN+rVV10 single point with band energies (12 atoms, 25 k-points, bands at 50 k-points): 7 s on 16 vCPUs (AMD EPYC).", "r²SCAN+rVV10 single point with band energies (12 atoms, 25 k-points, bands at 3 k-points): 5 s on 4 vCPUs (AMD EPYC).", "Together these used 7.0 vCPU-minutes."]}}